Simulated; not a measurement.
{"formula": "Ba4Fe2WMoO12", "space_group": "C2", "property": "magnetic ordering temperature, exchange couplings and magnons", "method": {"name": "r²SCAN+U (U = 2.5 eV on Fe, 3 eV on W and 2.7 eV on Mo) fit to collinear orders' energies, with a classical Monte Carlo", "program": "The DFT code and UppASD 6.0.2", "known_error": "On oxides and fluorides with a U it was mostly too low, and came within a quarter of the measured ordering temperature for 7 of 9 in our first test but only 1 of 11 in a second, where it gave 0.1 to 2 times the measured one, and it was far too high for a ferromagnetic iodide."}, "notes": ["The couplings are from the energies of collinear orders, with the relaxed crystal held. 22 runs were made, in cells of up to 80 atoms. The k-meshes have 8 to 16 points.", "The magnons are from linear spin-wave theory without anisotropy.", "The Curie–Weiss temperature is much rougher than an ordering temperature, and can have the wrong sign where couplings compete.", "A coupling's neighbours are the number of such pairs that an atom of its first site has, on average.", "With the same couplings, quantum spins S would have mean-field and Curie–Weiss temperatures (S + 1)/S times as large as these classical ones.", "With a U the couplings and magnons may still be too strong. Classical spins order too low, which can hide that in the temperature.", "The values leave out spin–orbit coupling.", "The remaining notes are on the crystal's structure and ground state.", "In our tests on oxides, the gap in r²SCAN with a U missed measured ones by 0.5 eV on average, and was about as often too wide as too narrow.", "r²SCAN+U can choose the wrong magnetic order, or give one to a crystal that really has none.", "With a U, an order of the d orbitals can distort a crystal far more than it really does."], "values": {"neel_temperature_K": 44, "mean_field_temperature_K": 54, "curie_weiss_temperature_K": -30, "model_keeps_the_order": true, "magnon_bandwidth_meV": 10, "fastest_magnon_speed_km_per_s": 4.1, "slowest_magnon_speed_km_per_s": 3.1, "mean_spins_with_what_they_induce_μB": {"Fe": 4.0}, "chief_couplings": [{"pair": "Fe–Fe", "distance_Å": 5.73, "neighbours": 1, "spins": "opposed", "J_meV": -0.94}, {"pair": "Fe–Fe", "distance_Å": 5.73, "neighbours": 2, "spins": "parallel", "J_meV": -0.81}, {"pair": "Fe–Fe", "distance_Å": 5.73, "neighbours": 1, "spins": "opposed", "J_meV": -0.69}, {"pair": "Fe–Fe", "distance_Å": 5.78, "neighbours": 2, "spins": "parallel", "J_meV": 1.51}, {"pair": "Fe–Fe", "distance_Å": 5.78, "neighbours": 2, "spins": "opposed", "J_meV": -1.09}, {"pair": "Fe–Fe", "distance_Å": 5.78, "neighbours": 2, "spins": "parallel", "J_meV": 0.84}, {"pair": "Fe–Fe", "distance_Å": 5.78, "neighbours": 2, "spins": "opposed", "J_meV": -0.53}, {"pair": "Fe–Fe", "distance_Å": 8.11, "neighbours": 2, "spins": "opposed", "J_meV": -1.16}, {"pair": "Fe–Fe", "distance_Å": 8.11, "neighbours": 2, "spins": "opposed", "J_meV": -0.99}, {"pair": "Fe–Fe", "distance_Å": 8.23, "neighbours": 1, "spins": "opposed", "J_meV": -0.82}, {"pair": "Fe–Fe", "distance_Å": 8.25, "neighbours": 1, "spins": "opposed", "J_meV": -0.79}]}, "structure": {"cell": {"a": 10.036, "b": 5.736, "c": 10.038, "beta": 110.34}, "sites": [["Ba", "4c", 0.1253, 0, 0.3761], ["Ba", "4c", 0.1248, 0.4944, 0.874], ["Fe", "4c", 0.2499, 0.4974, 0.2505], ["W", "2a", 0, 0.9923, 0], ["Mo", "2b", 0, 0.5016, 0.5], ["O", "4c", 0.1164, 0.5069, 0.3829], ["O", "4c", 0.1167, 0.988, 0.8831], ["O", "4c", 0.1185, 0.2245, 0.1185], ["O", "4c", 0.1187, 0.2706, 0.6182], ["O", "4c", 0.1201, 0.747, 0.6195], ["O", "4c", 0.1199, 0.7485, 0.1195]], "relaxed_in": "r²SCAN+U (U = 2.5 eV on Fe, 3 eV on W and 2.7 eV on Mo)", "starting_structure": "a calculated one from the Alexandria database"}, "ground_state": {"method": "r²SCAN+U", "program": "dft", "energy_above_hull_meV_per_atom": 0, "magnetic_order": "antiferromagnetic"}, "notes_on_the_results": {"notes": ["They are fitted to E = −Σ J e·e over pairs of unit vectors, so a positive J favours parallel spins. There are 11 couplings, out to 8.2 Å, which take in those of longer bonds. The fit misses the energies by 0.02 meV per spin, where those energies span 12 meV per spin.", "All of one atom's couplings add up to: Fe +13.9 meV. In such a sum each counts as positive where it favours this order. In the model, parallel spins lie 11 meV per spin above this order, with the structure held.", "In the model this order is stable against every small turn, so no spiral, canting or other order lies lower.", "The remaining notes are on the crystal's structure and ground state.", "The crystal's relaxation began in space group R-3m with 20 atoms in the primitive cell, and didn't keep that symmetry."]}, "run_times": {"this_property": ["r²SCAN+U single point, 22 runs (spin-polarised): from 21 s (40 atoms, 16 k-points) to 71 s (80 atoms, 2×2×2 k-mesh) on 16 vCPUs (AMD EPYC), summing to 19 min.", "UppASD, classical Heisenberg Monte Carlo temperature scan with the model's ground state and spin waves (4 spins and 36 couplings per cell, supercells of some thousands of spins): 20 s on 16 vCPUs (AMD EPYC).", "Together these used 5.2 vCPU-hours."]}}